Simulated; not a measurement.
{"formula": "LaPt5Sb", "space_group": "R-3", "property": "electric field gradients and quadrupole couplings", "method": {"name": "r²SCAN", "program": "dft", "known_error": "These runs use's own PAW data, which differ from the ground state's."}, "notes": ["The gradients are for atoms at rest. Vzz is the tensor's principal value of largest size. A coupling is the size of eQVzz/h, for the isotope's tabulated quadrupole moment Q (Stone, IAEA, INDC(NDS)-0833, 2021). A site's number counts its element's sites in the structure's order.", "Spin–orbit coupling is left out, which can move the gradients at and beside Pt and Sb. In our tests it moved some heavy elements' by next to nothing, and Bi's in Bi₂Se₃ by over half."], "caution": "Some of these results are doubtful; see the notes after them.", "values": {"sites": {"La1": {"Vzz_1e21_V_per_m2": -0.1, "asymmetry": 0.0, "isotope": "139La", "quadrupole_coupling_size_MHz": 0.51, "highest_NQR_line_MHz": 0.109}, "La2": {"Vzz_1e21_V_per_m2": 8.63, "asymmetry": 0.0, "isotope": "139La", "quadrupole_coupling_size_MHz": 43.0, "highest_NQR_line_MHz": 9.21}, "Pt1": {"Vzz_1e21_V_per_m2": -14.1, "asymmetry": 0.0, "Vzz_axis": "along c"}, "Pt2": {"Vzz_1e21_V_per_m2": -27.1, "asymmetry": 0.0, "Vzz_axis": "along c (towards a neighbouring Sb)"}, "Pt3": {"Vzz_1e21_V_per_m2": -16.1, "asymmetry": 0.1, "Vzz_axis": "at 90° to its shortest bond (to Sb)"}, "Sb": {"Vzz_1e21_V_per_m2": -26.6, "asymmetry": 0.0, "isotope": "121Sb", "quadrupole_coupling_size_MHz": 349, "highest_NQR_line_MHz": 105}}}, "structure": {"cell": {"a": 5.406, "c": 31.257}, "sites": [["La", "3a", 0, 0, 0], ["La", "3b", 0, 0, 0.5], ["Pt", "6c", 0, 0, 0.1659], ["Pt", "6c", 0, 0, 0.3129], ["Pt", "18f", 0.0015, 0.4489, 0.5734], ["Sb", "6c", 0, 0, 0.3943]], "relaxed_in": "r²SCAN", "starting_structure": "a calculated one, made by putting other elements into a structure from the Materials Project or the Crystallography Open Database and relaxing it with the learned potential PET-OMat"}, "ground_state": {"method": "r²SCAN", "program": "dft", "energy_above_hull_meV_per_atom": 8, "magnetic_order": "none"}, "notes_on_the_results": {"notes": ["By Löwdin's projections in the DFT code, Pt1's d orbitals hold 9.07 electrons, and dxy + dx²−y² − (dxz + dyz)/2 − dz² is +0.14, with z along the axis of Vzz; Pt2's d orbitals hold 9.07 electrons, and dxy + dx²−y² − (dxz + dyz)/2 − dz² is +0.16, with z along the axis of Vzz; Pt3's d orbitals hold 8.99 electrons, and dxy + dx²−y² − (dxz + dyz)/2 − dz² is +0.09, with z along the axis of Vzz. These counts move charge from anions to cations, so they compare only between sites with like neighbours, and to about 0.03 electron. A positive imbalance makes Vzz more positive, but uneven p orbitals, which aren't counted, often outweigh it.", "The gradient at Pt1, Pt2 and Pt3 is what is left of large parts that cancel.", "At La1, La2 and Sb, a coarser mesh of k-points may change the gradient by up to a quarter, or by 0.04 × 10²¹ V/m² where it is small.", "We haven't compared a gradient at Pt1, Pt2 and Pt3 with measurement, so the known error doesn't cover it."]}, "run_times": {"this_property": ["r²SCAN single point with electric field gradients (14 atoms, 722 k-points): 3.2 min on 4 vCPUs (Intel Xeon).", "r²SCAN single point with electric field gradients on a coarser k-mesh as a check (14 atoms, 392 k-points): 66 s on 4 vCPUs (Intel Xeon).", "r²SCAN single point (14 atoms, 392 k-points): 19 s on 16 vCPUs (AMD EPYC).", "Together these used 22 vCPU-minutes."]}}